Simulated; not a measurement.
{"formula": "RuSi", "space_group": "C2/m", "property": "band gap", "method": {"name": "HSE06, without phonons or spin–orbit coupling", "program": "dft", "known_error": "In our tests HSE06 closed several narrow gaps, of up to 0.3 eV, and an optical one of 0.75 eV. A zero can also be false where the real crystal has a lower symmetry."}, "structure": {"cell": {"a": 8.761, "b": 2.862, "c": 4.217, "beta": 106.31}, "sites": [["Ru", "4i", 0.1184, 0, 0.2984], ["Si", "4i", 0.3755, 0, 0.1868]], "relaxed_in": "r²SCAN", "starting_structure": "a calculated one from the Alexandria database"}, "values": {"band_gap_eV": 0.0}, "measured": ["Measured on RuSi (P213): band gap 0.31 eV (activated resistivity).", "Measured on RuSi (P213): band gap 0.26 eV (electrical transport)."], "ground_state": {"method": "r²SCAN", "program": "dft", "energy_above_hull_meV_per_atom": 98, "band_gap_eV": 0.0, "magnetic_order": "none"}, "notes_on_the_results": {"notes": ["The remaining notes are on the crystal's structure and ground state.", "The crystal lies 98 meV per atom above another structure of this formula, one from the Materials Project in space group P2_13."]}, "run_times": {"this_property": ["HSE06 single point with band energies (4 atoms, 315 k-points, bands at 12 k-points): 65 s on 16 vCPUs (AMD EPYC)."]}}